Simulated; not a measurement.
{"step": "CH3NN* → CH2NN* + H*", "face": "Pt(111)", "about": "Part of a network of reactions for the thermal atomic layer deposition of Pt on itself. The slab was cut from the crystal at rev-vdW-DF2's lattice (a = 3.954 Å), and is 6.8 Å thick, with its lowest 50% of atoms held. In rev-vdW-DF2's tests of this slab with Cl, CO and an adatom, a finer k-mesh than the energies' moved an energy of adsorption by up to 0.02 eV (1.5%), a wider cell (where the site was the same) by 0.03 eV (1.7%), and more held layers by 0.04 eV (2.7%), where the percentages are of those energies' mean size.", "method": "Plane-wave PAW DFT in our DFT code. rev-vdW-DF2 made the structures and vibrations, from starts that learned potentials proposed, and r²SCAN+rVV10, optB88-vdW and RPBE are single points on those structures. optB88-vdW is close kin to rev-vdW-DF2, so their agreement shows little, and RPBE has no dispersion, so it binds large fragments too weakly. A star marks what is adsorbed. Each fragment is alone in its cell on a clean face, where a film that grows is crowded and rough. Energies are electronic, with no zero-point energy unless they say so. The slab is Pt76, with its lowest 38 atoms held, in a cell of 1.29 nm² by 25 Å, with a dipole correction. Its k-mesh is 2×2 shifted for structures and 3×3 shifted for energies, which are extrapolated from a Gaussian smearing of 0.2 eV. Each energy had a search for lower electronic states. rev-vdW-DF2's also tested for a magnet, and the other methods have spin only where it found one. Wavenumbers are with the slab held still, so by the reduced mass the stretch of a bond to one of its atoms is too low, by up to about half where that atom is much the lighter. Reactants and products are each at their lowest found, and apart, from runs that aren't among those timed here. Atoms count as bonded within 1.22 times the sum of their covalent radii plus 0.1 Å, and hollows of different stacking aren't told apart.", "search": "The learned potential PET-MAD began 18 scans and 40 guesses with the bonds half made, and refined the lowest, which it also tried at 24 other places. Another learned potential climbed from 32 copies of the lowest tops. DFT tried 3 of the lowest paths, and a lower one may exist. Moves between sites and conformers are taken to be faster than the step. One calculator jumped between all these structures, which is the likely cause of any warning on its trajectory's energy.", "known_errors": ["Against 15 barriers of small molecules on Ru, Rh, Ir and NiAl, derived from measurements (three are those of functionals that match molecular beams, one of them RPBE), the mean absolute error was 0.41 eV (46% of the mean size) in rev-vdW-DF2, 0.50 (55%) in r²SCAN+rVV10, 0.35 (39%) in optB88-vdW and 0.16 (18%) in RPBE. On average rev-vdW-DF2 put the 7 from the gas 0.56 eV (77%) too low, the 5 splittings on the surface 0.29 eV (31%) too low and the 3 recombinations 0.28 eV (22%) too high. In rev-vdW-DF2, 29 differences between them of over 0.2 eV (0.87 on average) were 58% off, and 86% had the right sign. So rev-vdW-DF2 missed our pass mark (0.2 eV and 25%, with differences under 50% off and 85% right in sign). RPBE met it. Trends between faces are barely tested. No measured case had a halogen, a precursor or a large ligand, or was on Mo or a silicide.", "A random 162 steps were searched again on PET-MAD alone, about three times as hard and from another seed. In rev-vdW-DF2 its top was over 0.1 eV lower (about 14% of a typical barrier) in 24, and that much higher in 11. Only 10 of the lower ones were converged saddles that lead to the products, and those were at most 0.5 eV lower.", "As a test of the program alone, VASP made r²SCAN+rVV10 single points on the same structures for 1099 steps of smaller fragments without spin. Its barriers differed from our DFT code's by a mean 0.004 eV (0.6% of their mean size), and by at most 0.03."], "outcome": "The top is a saddle that was converged on DFT's forces, with a negative curvature along its mode. DFT relaxations from its two sides gave the structures before and after it. Those could stop at 0.05 eV/Å, so either may be a shelf and no true minimum.", "top_above_the_reactants_eV": {"rev-vdW-DF2": 1.1, "r²SCAN+rVV10": 1.04, "optB88-vdW": 1.18, "RPBE": 1.41, "range": "0.37 eV, 31% of their mean size (0.14 eV without RPBE)"}, "reaction_energy_eV": {"rev-vdW-DF2": 0.23, "r²SCAN+rVV10": 0.16, "optB88-vdW": 0.28, "RPBE": 0.31, "range": "0.15 eV, 61% of their mean size (0.12 eV without RPBE)", "signs": "agree"}, "rates": {"about": "By transition-state theory, at kT/h over the highest in free energy of the top and the two sides, with no tunnelling, diffusion or count of equivalent paths. Where two fragments meet, a constant is per site, and is to be multiplied by both coverages. The adsorbate's atoms vibrate harmonically on a rigid slab, with imaginary modes and those under 50 cm⁻¹ raised to that, which understates the entropy of what is loosely bound.", "°C": [200, 300, 400], "forward": {"rev-vdW-DF2_zero_point_change_to_the_top_eV": -0.18, "rev-vdW-DF2_prefactor_over_the_top_at_300_°C_per_s": "1.1e+12", "log10_rate_constant_per_s": {"rev-vdW-DF2": [2.2, 4.0, 5.2], "r²SCAN+rVV10": [2.9, 4.5, 5.7], "optB88-vdW": [1.4, 3.3, 4.6], "RPBE": [-1.1, 1.2, 2.8], "range": [4.0, 3.3, 2.9], "range_without_RPBE": [1.5, 1.2, 1.1]}}, "backward": {"rev-vdW-DF2_zero_point_change_to_the_top_eV": 0.01, "rev-vdW-DF2_prefactor_over_the_top_at_300_°C_per_s": "1.6e+12", "log10_rate_constant_per_s": {"rev-vdW-DF2": [2.9, 4.5, 5.7], "r²SCAN+rVV10": [2.7, 4.4, 5.5], "optB88-vdW": [2.5, 4.2, 5.4], "RPBE": [0.4, 2.5, 3.9], "range": [2.5, 2.0, 1.8], "range_without_RPBE": [0.4, 0.3, 0.3]}}}, "in_rev-vdW-DF2": {"apart": {"CH3NN*": "N to 1 Pt (×2)", "CH2NN*": "C to 1 Pt; N to 1 Pt", "H*": "H to 3 Pt"}, "along_the_path": {"before": {"eV_against_the_top_on_the_structures_mesh": -1.11, "parting_C1–H4_Å": 1.1, "bonded": "N to 1 Pt (×2)"}, "top": {"eV_against_the_top_on_the_structures_mesh": 0.0, "parting_C1–H4_Å": 1.7, "bonded": "H to 1 Pt; N to 1 Pt; N to 2 Pt"}, "after": {"eV_against_the_top_on_the_structures_mesh": -0.43, "parting_C1–H4_Å": 3.33, "bonded": "H to 1 Pt; N to 1 Pt; N to 2 Pt"}}, "at_the_top": {"bonds_to_the_slab_Å": {"H4–Pt(s)": [1.65], "N5–Pt(s)": [2.05], "N6–Pt(s)": [2.04, 2.07]}, "own_bonds_Å": {"C1–H2": 1.09, "C1–H3": 1.09, "C1–N5": 1.34, "N5–N6": 1.33}, "bader_charge_e": -0.32, "bader_charges_e": {"C1": 0.48, "H2": 0.1, "H3": 0.1, "H4": 0.01, "N5": -0.65, "N6": -0.37}, "work_function_eV": {"clean": 5.95, "with_it": 5.37}, "d_band_centre_of_the_bonded_atoms_when_clean_eV": -2.18, "largest_move_of_a_slab_atom_Å": 0.23, "wavenumbers_cm-1": "676i 182 220 301 355 375 439 508 605 796 868 950 1142 1265 1419 1572 3029 3165", "structure_Å": "C1 0.00 0.00 2.68; H2 -0.39 -0.98 2.95; H3 -0.10 0.86 3.35; H4 -1.32 0.37 1.67; N5 1.00 0.01 1.79; N6 1.63 1.15 1.49; Pt(s) -1.73 0.33 0.08; Pt(s) 0.85 -1.01 0.03; Pt(s) 0.56 2.16 0.04; Pt(s) 3.12 0.91 0.11"}}, "run_times": ["a search for a fragment's poses with the learned potential PET-MAD (82 atoms): 558 s on 16 vCPUs (AMD EPYC).", "a search for a step's saddles with the learned potential PET-MAD (82 atoms): 806 s on 16 vCPUs (AMD EPYC).", "rev-vdW-DF2 search for a saddle and its ends in our DFT code, with the learned potential PET-MAD choosing the steps (82 atoms): 2,242 s on 16 vCPUs (AMD EPYC).", "rev-vdW-DF2 relaxation of a slab in our DFT code (76 atoms): 85 s on 16 vCPUs (Intel Xeon).", "rev-vdW-DF2 single point on a slab in our DFT code, with a search for lower electronic states, 3 runs (76 to 82 atoms): 26 to 621 s each on 16 vCPUs (AMD EPYC).", "r²SCAN+rVV10 single point on a slab in our DFT code, with a search for lower electronic states, 2 runs (76 to 82 atoms): 201 to 403 s each on 16 vCPUs (AMD EPYC, Intel Xeon).", "optB88-vdW single point on a slab in our DFT code, with a search for lower electronic states, 2 runs (76 to 82 atoms): 106 to 130 s each on 16 vCPUs (AMD EPYC, Intel Xeon).", "RPBE single point on a slab in our DFT code, with a search for lower electronic states, 2 runs (76 to 82 atoms): 88 to 97 s each on 16 vCPUs (AMD EPYC, Intel Xeon).", "searches for saddles and their ends with a learned potential, and not DFT (82 atoms): 20 s on one shared H100.", "rev-vdW-DF2 force constants of an adsorbate by finite differences in our DFT code (82 atoms): 950 s on 16 vCPUs (AMD EPYC)."]}